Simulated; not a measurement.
{"formula": "Mg2In2SeS4", "space_group": "P-3m1", "property": "dielectric response", "method": {"name": "r²SCAN perturbation theory for the field, and r²SCAN+rVV10 finite displacements for the vibrations, at 0 K", "program": "dft", "known_error": "In our tests against measurements, in r²SCAN, electronic permittivities of main-group and closed-shell compounds were typically 4% too high (65 crystals), and static ones under 20 were 4% off (85, mostly measured at room temperature)."}, "notes": ["In our tests on crystals that have gaps under 1.5 eV and no Pb or Bi, the electronic permittivity was up to 40% off.", "The indices and the reflectance, at normal incidence, hold well below the gap and above the vibrations, and the polarisability is by Clausius and Mossotti's relation. A single permittivity is a mean over directions, and the single index and the reflectance follow from the mean electronic permittivity. The principal indices are listed lowest first, and the birefringence is their spread.", "Tensors have x along a and y in the plane of a and b, and a Born tensor is that of the atom at its site's listed position, with a row for each direction of the field. An element's sites are numbered in the structure's order.", "The listed frequencies are harmonic, at Γ and transverse, with each degenerate set given once. Stability away from Γ wasn't calculated."], "caution": "Some of these results are doubtful; see the notes after them.", "structure": {"cell": {"a": 3.889, "c": 15.75}, "sites": [["Mg", "2d", "1/3", "2/3", 0.1013], ["In", "2d", "1/3", "2/3", 0.6676], ["Se", "1a", 0, 0, 0], ["S", "2d", "1/3", "2/3", 0.4038], ["S", "2d", "1/3", "2/3", 0.8187]], "relaxed_in": "r²SCAN+rVV10", "starting_structure": "a calculated one, made by putting other elements into a structure from the Materials Project or the Crystallography Open Database and relaxing it with the learned potential PET-OMat"}, "values": {"static_permittivity": 10.9, "electronic_permittivity": 5.53, "ionic_permittivity": 5.35, "refractive_index": 2.35, "principal_refractive_indices": [2.334, 2.334, 2.386], "birefringence": 0.052, "reflectance_below_the_gap": 0.163, "electronic_polarisability_Å3_per_formula_unit": 29.6, "static_permittivity_tensor": [[12.3, 0, 0], [0, 12.3, 0], [0, 0, 8.08]], "electronic_permittivity_tensor": [[5.45, 0, 0], [0, 5.45, 0], [0, 0, 5.69]], "born_charges_e": [{"site": "Mg", "mean": 2.27, "tensor": [[2.41, 0, 0], [0, 2.41, 0], [0, 0, 2.0]]}, {"site": "In", "mean": 2.69, "tensor": [[2.86, 0, 0], [0, 2.86, 0], [0, 0, 2.33]]}, {"site": "Se", "mean": -2.42, "tensor": [[-2.55, 0, 0], [0, -2.55, 0], [0, 0, -2.16]]}, {"site": "S1", "mean": -2.02, "tensor": [[-2.4, 0, 0], [0, -2.4, 0], [0, 0, -1.27]]}, {"site": "S2", "mean": -1.73, "tensor": [[-1.59, 0, 0], [0, -1.59, 0], [0, 0, -1.99]]}], "infrared_active_frequencies_cm-1": [35, 113, 136, 242, 246, 259, 295, 379], "permittivity_that_each_adds": [1.07, 0.47, 0.01, 0.52, 2.36, 0.66, 0.04, 0.22], "other_optical_frequencies_cm-1": [30, 75, 87, 249, 261, 269, 304, 406], "highest_polar_longitudinal_frequency_cm-1": 405}, "ground_state": {"method": "r²SCAN+rVV10", "program": "dft", "energy_above_hull_meV_per_atom": 55, "magnetic_order": "none"}, "notes_on_the_results": {"notes": ["The least direct gap is only 0.93 eV in r²SCAN+rVV10, whose gaps are usually too narrow, so the electronic permittivity and the figures that grow with it may be too large. In our tests r²SCAN's ε∞ was 7% above measurement in GaAs, but 29% in Cu₂O, whose band edge has d states.", "Of the 5.35 that the ions add to the mean permittivity, 2.36 comes from the vibration at 246 cm⁻¹ (kinetic energy 61% Mg and 37% S), 1.07 from that at 35 cm⁻¹ (33% In, 26% Se, 24% S and 17% Mg) and 0.66 from that at 259 cm⁻¹ (79% S and 19% In). The polar vibrations' mean frequency, weighted by what each adds and taken over inverse squares, is 75 cm⁻¹.", "The lowest optical vibration's kinetic energy is 80% In and 20% S, and the highest one's 75% S, 13% In and 12% Mg.", "The structure's symmetry forbids piezoelectricity.", "The remaining notes are on the crystal's structure and ground state.", "At its size, the gap in r²SCAN+rVV10 is typically 20 to 40% too narrow, by our tests, and can be under half the real one."]}, "run_times": {"this_property": ["r²SCAN+rVV10 finite-difference Γ-point phonons with their ground state (9 atoms, 144 k-points): 49 s on 16 vCPUs (Intel Xeon).", "r²SCAN DFPT permittivity and Born charges with their ground state (9 atoms, 144 k-points, 432-point k-mesh for the density and further k-points of its own for the field's response): 45 s on 16 vCPUs (AMD EPYC).", "Together these used 25 vCPU-minutes."]}}